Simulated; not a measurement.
{"formula": "YTiAs", "space_group": "P4/nmm", "property": "surface energy and work function", "of": {"face": "(1 0 1)", "termination": "half a plane of As, with Ti at 0.84 Å beneath it as cut"}, "method": {"name": "r²SCAN on a slab", "program": "dft"}, "notes": ["The cut leaves half of one plane on each side, and a face that ends in a whole plane can have very different values.", "The slab is bare and stoichiometric. A learned potential (PET-OMat) chose its cut and starting positions, from which r²SCAN relaxed it."], "caution": "Some of these results are doubtful; see the notes after them.", "structure": {"origin_choice": 2, "cell": {"a": 3.956, "c": 7.737}, "sites": [["Y", "2c", 0.25, 0.25, 0.3533], ["Ti", "2a", 0.75, 0.25, 0], ["As", "2c", 0.25, 0.25, 0.7607]], "relaxed_in": "r²SCAN", "starting_structure": "a calculated one from the Alexandria database", "slab": {"atoms": 18, "thickness_A": 10.6, "surface_cell": {"a": 3.96, "b": 8.69, "gamma": 90.0}}}, "values": {"surface_energy_J_per_m2": null, "work_function_eV": null}, "ground_state": {"method": "r²SCAN", "program": "dft", "energy_above_hull_meV_per_atom": 75, "magnetic_order": "ferromagnetic", "kind_of_order_is_decided_in_this_method": false}, "notes_on_the_results": {"notes": ["Those differ slightly, which adds to the error of any difference between the runs, and can by itself fail a check.", "The slab, or the cell that it's set against, may not have kept the crystal's state of spins and orbitals. So its figures are unreliable, and none is given as a value.", "The cut breaks 17.5 Y–As (2.93 to 3.15 Å), 5.8 Ti–As (2.71 Å), 5.8 Ti–Ti (2.80 Å), 5.8 Y–Ti (3.37 Å) and 5.8 Y–Y (3.60 Å) bonds per nm², for the two new faces together.", "The remaining notes are on the crystal's structure and ground state.", "The magnetic order is undecided, since the lowest states are too close to rank with confidence. DFT often gives a metal weak moments that the real one lacks, so this one's may not be real."], "on_the_method": {"known_error": "None applies, since it gives no value."}}, "run_times": {"this_property": ["The learned potential PET-OMat, first guess at the structure, which DFT may not use (6 atoms): 7 s on 4 vCPUs (Intel Xeon).", "The learned potential PET-OMat, screening and relaxations of candidate slabs, 3 runs (at most 96 atoms): from 29 s (1 face) to 69 s (12 faces) on 16 vCPUs (AMD EPYC), summing to 2.3 min.", "r²SCAN relaxation in a fixed cell (12 atoms, 100 k-points, spin-polarised, cell with vacuum, 5 steps): 14 s on 16 vCPUs (AMD EPYC).", "r²SCAN single point, 9 runs (spin-polarised): from 12 s (6 atoms, 1,764 k-points) to 3.9 min (36 atoms, 56 k-points, cell with vacuum) on 16 vCPUs, summing to 11 min.", "r²SCAN relaxation in a fixed cell, 4 runs (spin-polarised, cell with vacuum): from 5.0 min (18 atoms, 50 k-points, 4 steps) to 20 min (36 atoms, 30 k-points, 5 steps) on 16 vCPUs, summing to 38 min.", "Together these used 14 vCPU-hours.", "These runs were for 5 cuts of its faces together."]}}